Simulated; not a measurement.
{"formula": "LaZr2F11", "space_group": "Ibam", "property": "surface energy and band edges", "of": {"face": "(0 1 1)", "terminations": ["half a plane of F, with half a plane of F at 0.76 Å and ZrF at 1.72 Å beneath it as cut", "half a plane of F, with F at 0.38 Å, half a plane of F at 0.76 Å and ZrF at 1.72 Å beneath it as cut"]}, "method": {"name": "r²SCAN on a slab", "program": "dft"}, "notes": ["The cut isn't flat, but goes round some atoms.", "The cut breaks 6.8 La–F (2.42 to 2.43 Å) and 1.7 Zr–F (2.10 Å) bonds per nm², for the two new faces together.", "The slab's two sides differ, so its energy and stress are their means, and any pair of numbers is in the order of the terminations.", "The slab is bare and stoichiometric. A learned potential (PET-OMat) chose its cut.", "The remaining notes are on the crystal's structure and ground state.", "The gap of a halide in r²SCAN is typically 25 to 35% too narrow, by our tests."], "caution": "Some of these results are doubtful; see the notes after them.", "structure": {"cell": {"a": 7.811, "b": 10.144, "c": 11.139}, "sites": [["La", "4a", 0, 0, 0.25], ["Zr", "8j", 0.1317, 0.3195, 0], ["F", "4d", 0.5, 0, 0], ["F", "8j", 0.1306, 0.7197, 0], ["F", "16k", 0.1027, 0.1869, 0.1353], ["F", "16k", 0.2371, 0.0772, 0.3725]], "relaxed_in": "r²SCAN", "starting_structure": "a calculated one from the Materials Project", "slab": {"atoms": 84, "thickness_A": 22.5, "surface_cell": {"a": 7.81, "b": 8.48, "gamma": 62.6}}}, "values": {"mean_surface_energy_J_per_m2": null, "ionisation_energy_eV": null, "electron_affinity_eV": null}, "ground_state": {"method": "r²SCAN", "program": "dft", "energy_above_hull_meV_per_atom": 11, "magnetic_order": "none"}, "notes_on_the_results": {"notes": ["As cut, the slab has an electric field inside, from a polar cut or from charge that passes between its sides, and it wasn't relaxed. Another termination of this face needn't have one. Such a field tilts a slab's levels, and makes its energy depend on its thickness. So its figures are unreliable, and none is given as a value."], "on_the_method": {"known_error": "None applies, since it gives no value."}}, "run_times": {"this_property": ["The learned potential PET-OMat, first guess at the structure, which DFT may not use (28 atoms): 9 s on 4 vCPUs (AMD EPYC).", "The learned potential PET-OMat, screening and relaxations of candidate slabs, 5 runs: from 4.2 min (at most 128 atoms, 1 face) to 17 min (at most 128 atoms, 13 faces) on 16 vCPUs (AMD EPYC), summing to 41 min.", "r²SCAN relaxation in a fixed cell, 4 runs (4 k-points, cell with vacuum): from 45 s (84 atoms, 8 steps) to 1.7 min (112 atoms, 10 steps) on 16 vCPUs (AMD EPYC), summing to 5.3 min.", "r²SCAN single point, 13 runs: from 13 s (28 atoms, 28 k-points) to 9.3 min (84 atoms, 49 k-points, cell with vacuum) on 16 vCPUs (AMD EPYC), summing to 26 min.", "r²SCAN single point, 3 runs (28 atoms, 36 k-points): 18 to 35 s each on 4 vCPUs (AMD EPYC), summing to 77 s.", "r²SCAN single point with band energies (140 atoms, 4 k-points, bands at 12 k-points, cell with vacuum): 1.9 min on 16 vCPUs (AMD EPYC).", "r²SCAN single point with band energies, 2 runs (28 atoms, bands at 1 k-point): 12 s (16 k-points) and 14 s (3×3×3 k-mesh) on 4 vCPUs (AMD EPYC).", "HSE06 single point with band energies (28 atoms, 16 k-points, bands at 1 k-point): 20 s on 16 vCPUs (AMD EPYC).", "HSE06 single point (84 atoms, 4 k-points, cell with vacuum): 2.4 min on 16 vCPUs (AMD EPYC).", "Together these used 21 vCPU-hours.", "These runs were for 5 cuts of its faces together."]}}